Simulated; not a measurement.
{"formula": "ScMg3Cu8", "space_group": "R3m", "property": "relaxed structure and formation energy", "method": {"name": "r²SCAN", "program": "dft", "known_error": "On alloys and other crystals with few anions or none in our tests, it missed measured formation enthalpies by 0.05 eV per atom and volumes by 1.5% on average. Its competing phases and elements may have used any of our builds. Put on one zero, their energies agreed within 0.13 meV per atom in nine of ten, but about one magnetic run in fifty ended in another state."}, "notes": ["A learned potential took the relaxation's first steps, and DFT finished it. No distortion of lower symmetry was looked for, except any that an order of spins or orbitals brings, so the crystal may be unstable against one.", "The hull is built from a list of measured and predicted phases of these elements, in the same method. Most of those were relaxed by a learned potential and then loosely by DFT, which in a few left the potential's cell as it was.", "In our tests the cohesive energies of 22 transition metals missed by 0.4 eV per atom on average, and a compound carries its elements' errors in proportion.", "The states at the Fermi level are averaged over about 0.1 eV.", "A label such as Mg1 counts that element's sites, in the structure's order.", "The formation energy is relative to hcp Sc (ferromagnetic in r²SCAN, unlike the real metal; the moments lower that metal by about 40 meV per Sc atom), hcp Mg and fcc Cu.", "Our list of phases has no other structure of this formula, so none was compared."], "structure": {"cell": {"a": 4.931, "c": 24.254}, "sites": [["Sc", "3a", 0, 0, 0], ["Mg", "3a", 0, 0, 0.1264], ["Mg", "3a", 0, 0, 0.4982], ["Mg", "3a", 0, 0, 0.6215], ["Cu", "3a", 0, 0, 0.3116], ["Cu", "3a", 0, 0, 0.8119], ["Cu", "9b", 0.1666, 0.8334, 0.8953], ["Cu", "9b", 0.1673, 0.8327, 0.395]], "relaxed_in": "r²SCAN", "before_relaxation": {"source": "a calculated one from the Alexandria database", "space_group": "R3m", "cell": {"a": 5.004, "c": 24.337}, "sites": [["Sc", "3a", 0, 0, 0], ["Mg", "3a", 0, 0, 0.1265], ["Mg", "3a", 0, 0, 0.4983], ["Mg", "3a", 0, 0, 0.6219], ["Cu", "3a", 0, 0, 0.3117], ["Cu", "3a", 0, 0, 0.812], ["Cu", "9b", 0.1665, 0.8335, 0.8955], ["Cu", "9b", 0.1672, 0.8328, 0.3951]]}}, "values": {"formation_energy_eV_per_atom": -0.171, "energy_above_hull_meV_per_atom": 5, "cohesive_energy_eV_per_atom": 3.53, "band_gap_eV": 0.0, "states_at_fermi_level_per_eV_per_atom": 0.55, "unenhanced_sommerfeld_coefficient_mJ_per_K2_per_mol_of_atoms": 1.29, "density_g_per_cm3": 6.11, "volume_Å3_per_atom": 14.19, "magnetic_order": "none", "dimensions_of_bonding": 3, "is_polar": true, "nearest_neighbours_Å": {"Cu–Cu": 2.46, "Mg–Cu": 2.86, "Sc–Cu": 2.88}, "neighbours": {"Sc": "12 Cu (6 at 2.88, 3 at 2.90 and 3 at 2.91 Å) and 4 Mg (3 at 3.05 and 1 at 3.07 Å)", "Mg1": "12 Cu (3 at 2.86, 3 at 2.88 and 6 at 2.92 Å), 3 Mg at 3.00 Å and 1 Sc at 3.07 Å", "Mg2": "12 Cu (3 at 2.88, 3 at 2.89 and 6 at 2.91 Å) and 4 Mg (1 at 2.99 and 3 at 3.00 Å)", "Mg3": "12 Cu (6 at 2.86, 3 at 2.90 and 3 at 2.95 Å), 1 Mg at 2.99 Å and 3 Sc at 3.05 Å", "Cu1": "6 Cu (3 at 2.46 and 3 at 2.48 Å), 3 Sc at 2.90 Å and 3 Mg at 2.90 Å [icosahedron]", "Cu2": "6 Cu at 2.47 Å and 6 Mg (3 at 2.88 and 3 at 2.89 Å) [icosahedron]", "Cu3": "6 Cu (3 at 2.46 and 3 at 2.47 Å), 5 Mg (3 at 2.86 and 2 at 2.91 Å) and 1 Sc at 2.91 Å [icosahedron]", "Cu4": "6 Cu (2 at 2.46, 3 at 2.47 and 1 at 2.48 Å), 4 Mg (1 at 2.88, 2 at 2.92 and 1 at 2.95 Å) and 2 Sc at 2.88 Å [icosahedron]"}, "lowest_mixture_of_other_formulas": [{"formula": "MgCu2", "space_group": "Fd-3m", "share_of_atoms": 0.5, "formation_energy_eV_per_atom": -0.126, "structure_is_from": "the Materials Project"}, {"formula": "ScMgCu4", "space_group": "F-43m", "share_of_atoms": 0.5, "formation_energy_eV_per_atom": -0.226, "structure_is_by_analogy": true}], "energy_above_that_mixture_meV_per_atom": 5}, "notes_on_the_results": {"notes": ["The relaxed crystal is itself among the listed phases, one from Alexandria.", "No lower state came from starting with parallel or opposed spins."]}, "run_times": {"relaxation_and_ground_state": ["The learned potential PET-MAD, first guess at the structure, which DFT may not use (12 atoms): 15 s on 4 vCPUs (AMD EPYC).", "r²SCAN single point, 7 runs (12 atoms): from 10 s (196 k-points, light settings) to 27 s (196 k-points, spin-polarised, light settings) on 4 vCPUs (AMD EPYC), summing to 2.1 min.", "r²SCAN single point, 3 runs (24 atoms, spin-polarised, light settings): from 23 s (98 k-points) to 47 s (128 k-points) on 16 vCPUs (AMD EPYC), summing to 1.8 min.", "r²SCAN relaxation (12 atoms, 256 k-points, 4 steps): 12 s on 16 vCPUs (AMD EPYC).", "r²SCAN single point with band energies (12 atoms, 256 k-points, bands at 150 k-points): 31 s on 16 vCPUs (AMD EPYC).", "Together these used 50 vCPU-minutes."]}}